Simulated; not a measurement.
{"formula": "ScCo2IrB", "space_group": "P4/mmm", "property": "Bader charges", "method": {"name": "r²SCAN, with Bader's analysis of the density", "program": "our DFT code", "known_error": "In our tests on over 100 crystals, our DFT code's and VASP's mean charges of an element differed by 0.01 e in the median, and by about 0.3 e at most, in perchlorates, where our DFT code's match a calculation with all the electrons."}, "notes": ["A Bader charge is not an oxidation state: in a salt it's usually smaller, and in an alloy it also counts how the atoms share the space.", "Our own script averages the atoms' charges, and gives any maximum of the density on a bond between two like atoms of a non-metal or metalloid to those atoms.", "Electrons between the atoms, as in an electride, count as an atom's unless the density has a maximum there.", "The values leave out spin–orbit coupling.", "The remaining notes are on the crystal's structure and ground state.", "r²SCAN puts the magnetic metals Cr, Fe and Co too low in energy beside many of their compounds, so one that has been made can seem unstable, most of all where that element is among its competing phases.", "r²SCAN can give a metal moments that are too large, or that the real one lacks, and can choose the wrong order."], "structure": {"cell": {"a": 3.926, "c": 4.059}, "sites": [["Sc", "1a", 0, 0, 0], ["Co", "2e", 0, 0.5, 0.5], ["Ir", "1c", 0.5, 0.5, 0], ["B", "1d", 0.5, 0.5, 0.5]], "relaxed_in": "r²SCAN", "starting_structure": "a calculated one from the Alexandria database"}, "values": {"mean_charges_e": {"Sc": 1.66, "Co": -0.08, "Ir": -1.15, "B": -0.34}, "mean_basin_volumes_Å3": {"Sc": 9.8, "Co": 12.8, "Ir": 20.2, "B": 6.9}}, "ground_state": {"method": "r²SCAN", "program": "our DFT code", "energy_above_hull_meV_per_atom": 111, "magnetic_order": "antiferromagnetic"}, "run_times": {"this_property": ["Our DFT code, r²SCAN single point with Bader charges (10 atoms, 726 k-points, spin-polarised): 1.9 min on 4 vCPUs (Intel Xeon)."]}}